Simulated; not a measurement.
{"formula": "Hf2Ni3Sn2", "space_group": "R3m", "property": "relaxed structure and formation energy", "method": {"name": "r²SCAN", "program": "dft", "known_error": "On alloys and other crystals with few anions or none in our tests, it missed measured formation enthalpies by 0.05 eV per atom and volumes by 1.5% on average. Its competing phases and elements may have used any of our builds. Put on one zero, their energies agreed within 0.13 meV per atom in nine of ten, but about one magnetic run in fifty ended in another state."}, "notes": ["A learned potential took the relaxation's first steps, and DFT finished it. No distortion of lower symmetry was looked for, except any that an order of spins or orbitals brings, so the crystal may be unstable against one.", "The values with spin–orbit coupling rest on a further run, with no atom moved. All the others leave it out.", "The hull is built from a list of measured and predicted phases of these elements, in the same method. Most of those were relaxed by a learned potential and then loosely by DFT, which in a few left the potential's cell as it was.", "In our tests the cohesive energies of 22 transition metals missed by 0.4 eV per atom on average, and a compound carries its elements' errors in proportion.", "The states at the Fermi level are averaged over about 0.1 eV.", "A label such as Hf1 counts that element's sites, in the structure's order.", "The formation energy is relative to hcp Hf, ferromagnetic fcc Ni and grey Sn.", "Our list of phases has no other structure of this formula, so none was compared.", "r²SCAN puts grey tin, the reference for Sn, about 0.1 eV per atom too far below white tin, the metal (against the real difference in Mehl et al., arXiv:2010.07168). So a metal's formation energy can be about 0.1 eV too high for each Sn atom, as our fit to measured intermetallics also finds, with a wide scatter. That changes its energy above the hull only where elemental Sn is a competing phase."], "structure": {"cell": {"a": 4.349, "c": 21.405}, "sites": [["Hf", "3a", 0, 0, 0], ["Hf", "3a", 0, 0, 0.4946], ["Ni", "3a", 0, 0, 0.1217], ["Ni", "3a", 0, 0, 0.6227], ["Ni", "3a", 0, 0, 0.8763], ["Sn", "3a", 0, 0, 0.2491], ["Sn", "3a", 0, 0, 0.7461]], "relaxed_in": "r²SCAN", "before_relaxation": {"source": "a guess, made by putting other elements into a known structure and scaling its cell", "space_group": "R3m", "cell": {"a": 4.384, "c": 21.261}, "sites": [["Hf", "3a", 0, 0, 0], ["Hf", "3a", 0, 0, 0.4936], ["Ni", "3a", 0, 0, 0.126], ["Ni", "3a", 0, 0, 0.6201], ["Ni", "3a", 0, 0, 0.871], ["Sn", "3a", 0, 0, 0.2527], ["Sn", "3a", 0, 0, 0.7438]]}}, "values": {"formation_energy_eV_per_atom": -0.521, "energy_above_hull_meV_per_atom": 83, "cohesive_energy_eV_per_atom": 5.26, "band_gap_eV": 0.0, "states_at_fermi_level_per_eV_per_atom": 0.4, "unenhanced_sommerfeld_coefficient_mJ_per_K2_per_mol_of_atoms": 0.94, "density_g_per_cm3": 10.95, "volume_Å3_per_atom": 16.69, "magnetic_order": "none", "formation_energy_with_spin_orbit_eV_per_atom": -0.52, "band_gap_with_spin_orbit_eV": 0.0, "states_at_fermi_level_with_spin_orbit_per_eV_per_atom": 0.4, "dimensions_of_bonding": 3, "is_polar": true, "nearest_neighbours_Å": {"Hf–Ni": 2.6, "Ni–Sn": 2.64}, "neighbours": {"Hf1": "5 Ni (1 at 2.60, 1 at 2.65 and 3 at 2.68 Å) and 6 Sn (3 at 3.03 and 3 at 3.09 Å)", "Hf2": "7 Ni (3 at 2.65, 3 at 2.72 and 1 at 2.74 Å) and 6 Sn (3 at 3.06 and 3 at 3.14 Å)", "Ni1": "4 Hf (1 at 2.60 and 3 at 2.65 Å), 4 Sn (3 at 2.67 and 1 at 2.73 Å) and 3 Ni at 3.14 Å", "Ni2": "4 Sn (1 at 2.64 and 3 at 2.65 Å), 4 Hf (3 at 2.68 and 1 at 2.74 Å) and 3 Ni at 3.04 Å", "Ni3": "4 Hf (1 at 2.65 and 3 at 2.72 Å), 4 Sn (3 at 2.65 and 1 at 2.79 Å) and 6 Ni (3 at 3.04 and 3 at 3.14 Å)", "Sn1": "7 Ni (6 at 2.65 and 1 at 2.73 Å) and 6 Hf (3 at 3.09 and 3 at 3.14 Å)", "Sn2": "5 Ni (1 at 2.64, 3 at 2.67 and 1 at 2.79 Å) and 6 Hf (3 at 3.03 and 3 at 3.06 Å)"}, "lowest_mixture_of_other_formulas": [{"formula": "HfNiSn", "space_group": "F-43m", "share_of_atoms": 0.723, "formation_energy_eV_per_atom": -0.681, "structure_is_from": "the Materials Project"}, {"formula": "HfNi3", "space_group": "R-3m", "share_of_atoms": 0.179, "formation_energy_eV_per_atom": -0.498, "structure_is_from": "the Materials Project"}, {"formula": "Ni6Sn5", "space_group": "C2/c", "share_of_atoms": 0.098, "formation_energy_eV_per_atom": -0.226, "structure_is_from": "our own calculations"}], "energy_above_that_mixture_meV_per_atom": 83}, "notes_on_the_results": {"notes": ["No lower state came from starting with parallel or opposed spins."]}, "run_times": {"relaxation_and_ground_state": ["The learned potential PET-OMat, first guess at the structure, which DFT may not use (7 atoms): 8 s on 4 vCPUs (AMD EPYC).", "r²SCAN single point, 7 runs: from 10 s (7 atoms, 256 k-points, light settings) to 33 s (14 atoms, 128 k-points, spin-polarised, light settings) on 4 vCPUs (AMD EPYC), summing to 2.2 min.", "r²SCAN single point, 2 runs (14 atoms, 128 k-points, spin-polarised, light settings): 15 to 19 s each on 16 vCPUs (AMD EPYC).", "r²SCAN relaxation (7 atoms, 392 k-points, 5 steps): 26 s on 4 vCPUs (AMD EPYC).", "r²SCAN single point with band energies (7 atoms, 400 k-points, bands at 229 k-points): 35 s on 4 vCPUs (AMD EPYC).", "r²SCAN single point with density of states (7 atoms, 196 k-points, 1,568-point k-mesh for the density of states): 26 s on 4 vCPUs (AMD EPYC).", "r²SCAN+SOC single point with density of states (7 atoms, 196 k-points, 1,568-point k-mesh for the density of states): 31 s on 16 vCPUs (AMD EPYC).", "Together these used 33 vCPU-minutes."]}}